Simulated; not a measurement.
{"formula": "Rb2NpBr6", "space_group": "P4/mnc", "property": "orbital make-up of the electronic states", "method": {"name": "r²SCAN+U (U = 1 eV on Np), with Löwdin's projections of the states", "program": "dft", "known_error": "We haven't tested it with a U on an f shell, and without a U another choice of orbitals often changes a share by 10 to 60% of itself, and typically moves a centre by 0.1 eV, or by 0.3 for an early metal's d and 0.7 for a metal's p."}, "notes": ["The DFT code projects the states on free atoms' orbitals, made orthogonal by Löwdin's method, and our own script averages over energy, so counts and shares are approximate.", "A shell's centre is the mean energy of the middle 80% of its filled states, over all its element's atoms, and its marks are the means around their 10% and 90% points. Its count includes its share of the bonds, so a formally empty shell has one too.", "Energies are from the valence-band top, and states are counted down to −12 eV, or −17 for Rb 4p, Np 6d and Br 4p. A shell may have gaps between its marks, so its centre is a mean and needn't be a level. Weight in a distant band can pull a mark far out, and the centre too.", "The U lowers the filled states of the shell that it acts on and raises the empty ones, so these figures depend on its size.", "In reality the 5f states of Np are much changed by spin–orbit coupling and by correlation, which are left out, so their figures are only a rough guide.", "The shares of the highest filled and the lowest empty state are means over any states that are degenerate with them. Those within 0.3 eV can differ, since a flatter band nearby can outweigh that state.", "The rest of the states lies in shells that aren't named, such as most elements' outer s, or in no orbital, as between the atoms. Most metals' empty p shells aren't projected on, so their neighbours' counts and shares take in part of that weight.", "The d shell of Np is wide enough to take in part of the neighbours' states, so its weight in the filled states can be too high.", "These states are calculated without spin–orbit coupling, which would split Br 4p and Rb 4p.", "The remaining notes are on the crystal's structure and ground state.", "The ground state's moments on neptunium are the spins alone, without the orbital moments that spin–orbit coupling brings. The real moments on neptunium, and their order, may be quite different, or they may vanish.", "With spin–orbit coupling a gap in r²SCAN+U is usually too narrow, so it needn't be nearer the real one than the gap without.", "r²SCAN+U can choose the wrong magnetic order, or give one to a crystal that really has none."], "caution": "The crystal's structure or ground state is in some doubt; see the notes after the results.", "values": {"filled_shells": {"Rb 4p": {"electrons_per_atom": 6.0, "centre_eV": -9.37, "lower_mark_eV": -9.4, "upper_mark_eV": -9.3}, "Np 6d": {"electrons_per_atom": 2.3, "centre_eV": null, "lower_mark_eV": null, "upper_mark_eV": -1.4}, "Np 5f": {"electrons_per_atom": 3.8, "centre_eV": -0.79, "lower_mark_eV": -1.5, "upper_mark_eV": -0.1}, "Br 4p": {"electrons_per_atom": 5.4, "centre_eV": -1.19, "lower_mark_eV": -2.2, "upper_mark_eV": -0.3}}, "shares_within_0.3_eV_of_the_valence_band_top_percent": {"Br 4p": 71, "Np 5f": 29, "the rest": 1}, "shares_within_0.3_eV_of_the_conduction_band_bottom_percent": {"Np 5f": 83, "Br 4p": 15, "the rest": 1}, "shares_of_the_highest_filled_state_percent": {"Br 4p": 63, "Np 5f": 36, "the rest": 1}, "shares_of_the_lowest_empty_state_percent": {"Np 5f": 85, "Br 4p": 13, "the rest": 2}}, "structure": {"cell": {"a": 7.666, "c": 11.422}, "sites": [["Rb", "4d", 0, 0.5, 0.25], ["Np", "2a", 0, 0, 0], ["Br", "4e", 0, 0, 0.2435], ["Br", "8h", 0.1992, 0.3002, 0]], "relaxed_in": "r²SCAN+U (U = 1 eV on Np)", "starting_structure": "a guess, made by putting other elements into another crystal's structure, and relaxing or resizing it with learned potentials"}, "ground_state": {"method": "r²SCAN+U", "program": "dft", "energy_above_hull_meV_per_atom": 0, "magnetic_order": "antiferromagnetic", "kind_of_order_is_decided_in_this_method": false}, "notes_on_the_results": {"notes": ["Part of Np 6d lies far down, among the s bands, which pull its lower mark down to −13.4 eV, and can pull its centre too, which comes out at −3.52 eV, so neither is given as a value.", "The highest energy at which Rb 4p holds most of the states is −9.32 eV, and the next band begins 6.50 eV above that.", "The remaining notes are on the crystal's structure and ground state.", "The magnetic order is undecided, since the lowest states are too close to rank with confidence. The spins lie 7.7 Å or more apart and hardly couple, so they would be paramagnetic at all but the lowest temperatures.", "The gap depends on the order: in r²SCAN+U and on the same k-points, another state, with a net moment of 3.0 μB per formula unit, has a gap that is 0.10 eV narrower.", "The electrons with a U may settle in several states, and this is the lowest that a search found in this cell."]}, "run_times": {"this_property": ["r²SCAN+U single point with density of states (18 atoms, 48 k-points, 320-point k-mesh for the density of states, spin-polarised): 93 s on 16 vCPUs (Intel Xeon)."]}}